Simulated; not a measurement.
{"formula": "YNiNpO6", "space_group": "P-31c", "property": "magnetic ground state among collinear orders", "method": {"name": "r²SCAN+U (U = 2.4 eV on Ni)", "program": "dft", "known_error": "On oxides and halides with a U in our tests, it told rightly whether a magnet has a net moment or is an antiferromagnet in 158 of 184, missed measured ordered moments by 0.3 μB on average, and gave an order to 10 of 11 that really have none."}, "notes": ["The moments are spins alone, and a site's is that within a sphere whose radius is about 0.4 of its atom's shortest bond.", "The values with spin–orbit coupling rest on a further run, with no atom moved and the spins started along c. All the others leave it out.", "In our tests on oxides of divalent Mn or Ni, the gap in r²SCAN with a U was mostly too narrow, by up to 1.8 eV.", "With spin–orbit coupling a gap in r²SCAN+U is usually too narrow, so it needn't be nearer the real one than the gap without."], "caution": "Some of these results are doubtful; see the notes after them.", "structure": {"cell": {"a": 5.242, "c": 9.915}, "sites": [["Y", "2b", 0, 0, 0], ["Ni", "2c", "1/3", "2/3", 0.25], ["Np", "2d", "2/3", "1/3", 0.25], ["O", "12i", 0.0073, 0.3533, 0.6374]], "relaxed_in": "r²SCAN+U (U = 2.4 eV on Ni)", "starting_structure": "a calculated one from the Alexandria database"}, "values": {"magnetic_order": "antiferromagnetic", "kind_of_order_is_decided_in_this_method": false, "net_moment_μB_per_formula_unit": 0.0, "site_moments_μB": {"Ni": [1.66, -1.66], "O": [0.04, -0.04]}, "with_spin_orbit": {"sizes_of_spin_moments_μB": {"Ni": 1.66}}, "without_it_on_the_same_k_points": {"sizes_of_spin_moments_μB": {"Ni": 1.66}}, "list_of_orders": [{"order": "the ground state's order (spins opposed in none of the Ni–Ni pairs at 5.24 Å and all at 5.81 Å)", "energy_meV_per_magnetic_atom": -0.5}, {"order": "spins opposed in none of the Ni–Ni pairs at 5.24 Å and half at 5.81 Å", "energy_meV_per_magnetic_atom": -0.2}, {"order": "parallel spins", "energy_meV_per_magnetic_atom": 0}, {"order": "spins opposed in 2/3 of the Ni–Ni pairs at 5.24 Å and 2/3 at 5.81 Å", "energy_meV_per_magnetic_atom": 0.4}]}, "ground_state": {"method": "r²SCAN+U", "program": "dft", "energy_above_hull_meV_per_atom": 32}, "notes_on_the_results": {"notes": ["By their coarse meshes of k-points, the list's energies can be several meV off.", "The lowest orders that were compared lie within 1 meV per magnetic atom of each other, so in this method the crystal would order only below about 10 K, if at all, unless other pairs of spins couple more strongly.", "The magnetic order is undecided, since the lowest states are too close to rank with confidence. One of them has a net moment of 2.0 μB per formula unit, and the values are for another. Spins are parallel out to 5.24 Å, and opposed in all of the Ni–Ni pairs at 5.81 Å and in all at 7.82 Å. The spins form alternating (001) layers, 5.0 Å apart.", "This is the lowest state found from seven collinear starts. The list's distances and energies, per Ni, are from rougher runs with fewer k-points, on the structure relaxed from parallel spins. With the full k-points, and relaxed only where that promised a gain, this state lies 0.5 meV per Ni below parallel spins. Relaxing this order promised next to no gain, so its structure is the one to which the parallel start relaxed. The gap depends on the order: in r²SCAN+U and on the same k-points, another state, with a net moment of 2.0 μB per formula unit, has a gap that is 0.07 eV narrower. The list leaves out further states, from +0.4 up."]}}